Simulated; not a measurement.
{"formula": "Tl2PbHgI6", "space_group": "P1", "property": "relaxed structure and formation energy", "method": {"name": "r²SCAN+rVV10", "program": "dft"}, "notes": ["A learned potential took the relaxation's first steps, and DFT finished it. No distortion of lower symmetry was looked for, except any that an order of spins or orbitals brings, so the crystal may be unstable against one.", "The values with spin–orbit coupling rest on a further run, with no atom moved. All the others leave it out. In our tests on four compounds of Pb, formation energies lay 0.12 eV per atom below measured enthalpies on average without the coupling, and 0.03 below with it.", "The hull is built from a list of measured and predicted phases of these elements, in the same method. Most of those were relaxed by a learned potential and then loosely by DFT, which in a few left the potential's cell as it was.", "Without spin–orbit coupling, which lowers free atoms of Tl, Pb, Bi and Po, the cohesive energy is too high.", "A label such as Tl1 counts that element's sites, in the structure's order.", "The formation energy is relative to hcp Tl, fcc Pb, solid Hg and solid I₂.", "Our list of phases has no other structure of this formula, so none was compared.", "Without spin–orbit coupling, the gap in r²SCAN+rVV10 of a compound of Pb, Bi or Po can be far wider than the real one, as it is in PbTe and Bi₂Te₃.", "With spin–orbit coupling a gap in r²SCAN+rVV10 is usually too narrow, so it needn't be nearer the real one than the gap without."], "values": {"formation_energy_eV_per_atom": -0.549, "energy_above_hull_meV_per_atom": 73, "cohesive_energy_eV_per_atom": 2.28, "band_gap_eV": 1.7, "gap_is_direct": false, "least_direct_gap_eV": 1.9, "density_g_per_cm3": 6.08, "volume_Å3_per_atom": 43.07, "magnetic_order": "none", "formation_energy_with_spin_orbit_eV_per_atom": -0.489, "band_gap_with_spin_orbit_eV": 1.53, "least_direct_gap_with_spin_orbit_eV": 1.69, "dimensions_of_bonding": 3, "is_polar": true, "nearest_neighbours_Å": {"Hg–I": 2.82, "Pb–I": 3.02, "Tl–I": 3.41}, "neighbours": {"Tl1 and Tl2": "6 I at 3.41 to 3.68 Å", "Pb": "6 I at 3.02 to 3.42 Å [PbI₆ octahedron, uneven bonds, angles 79 to 102°]", "Hg": "4 I at 2.82 to 2.89 Å [HgI₄, with angles of 95 to 140°]", "I1, I3, I4 and I6": "1 Hg at 2.82 to 2.89 Å, 1 Pb at 3.26 to 3.42 Å and 2 Tl at 3.51 to 3.68 Å", "I2 and I5": "1 Pb at 3.02 to 3.06 Å and 2 Tl at 3.41 to 3.48 Å"}, "lowest_mixture_of_other_formulas": [{"formula": "Tl4HgI6", "space_group": "P4/mnc", "share_of_atoms": 0.55, "formation_energy_eV_per_atom": -0.641, "structure_is_from": "the Materials Project"}, {"formula": "PbI2", "space_group": "P6_3mc", "share_of_atoms": 0.3, "formation_energy_eV_per_atom": -0.732, "structure_is_from": "the Materials Project"}, {"formula": "HgI2", "space_group": "Cmc2_1", "share_of_atoms": 0.15, "formation_energy_eV_per_atom": -0.332, "structure_is_from": "the Materials Project"}], "energy_above_that_mixture_meV_per_atom": 73}, "structure": {"cell": {"a": 7.778, "b": 8.576, "c": 8.362, "alpha": 98.83, "beta": 112.57, "gamma": 115.29}, "sites": [["Tl", "1a", 0, 0, 0], ["Tl", "1a", 0.0497, 0.5006, 0.5332], ["Pb", "1a", 0.4368, 0.1665, 0.6404], ["Hg", "1a", 0.5033, 0.6838, 0.2023], ["I", "1a", 0.2505, 0.7953, 0.2951], ["I", "1a", 0.3501, 0.9442, 0.8774], ["I", "1a", 0.534, 0.5591, 0.8842], ["I", "1a", 0.5088, 0.4117, 0.3604], ["I", "1a", 0.9323, 0.3265, 0.8459], ["I", "1a", 0.9161, 0.0388, 0.3839]], "relaxed_in": "r²SCAN+rVV10", "before_relaxation": {"source": "a calculated one from the Alexandria database", "space_group": "P1", "cell": {"a": 8.152, "b": 8.608, "c": 8.649, "alpha": 99.91, "beta": 109.81, "gamma": 116.14}, "sites": [["Tl", "1a", 0, 0, 0], ["Tl", "1a", 0.0401, 0.493, 0.5422], ["Pb", "1a", 0.4338, 0.1652, 0.6327], ["Hg", "1a", 0.5292, 0.6876, 0.2196], ["I", "1a", 0.2657, 0.7875, 0.2925], ["I", "1a", 0.3168, 0.94, 0.854], ["I", "1a", 0.504, 0.5584, 0.8703], ["I", "1a", 0.511, 0.3941, 0.3409], ["I", "1a", 0.8926, 0.2985, 0.826], ["I", "1a", 0.9319, 0.0296, 0.3786]]}}, "notes_on_the_results": {"notes": ["Through its 6 I, Tl1 shares a face with 1 Pb, an edge with 1 Hg, and corners with 6 Tl (Tl–I–Tl 102 to 131°), 3 Pb and 2 Hg. Through its 6 I, Tl2 shares edges with 3 Pb, and corners with 6 Tl (Tl–I–Tl 102 to 131°) and 4 Hg. Through its 6 I, Pb shares a face with 1 Tl, edges with 3 Tl, and corners with 3 Tl and 4 Hg. Through its 4 I, Hg shares an edge with 1 Tl, and corners with 6 Tl and 4 Pb.", "No moments survive from a start with parallel spins.", "The band gap is indirect, from Γ to the zone-boundary point k = (0.5, −0.5, 0). The least direct gap lies at the zone-boundary point k = (0.5, −0.5, 0). Here k is in the reciprocal axes of the conventional cell."], "on_the_method": {"known_error": "On compounds with a large volume per atom in our tests, it missed measured formation enthalpies by 0.06 eV per atom and volumes by 1.7% on average. Its competing phases and elements may have used any of our builds. Put on one zero, their energies agreed within 0.13 meV per atom in nine of ten, but about one magnetic run in fifty ended in another state."}}, "run_times": {"relaxation_and_ground_state": ["The learned potential PET-MAD, first guess at the structure, which DFT may not use (10 atoms): 13 s on 4 vCPUs (Intel Xeon).", "r²SCAN+rVV10 single point (10 atoms, 3×3×3 k-mesh, spin-polarised): 17 s on 16 vCPUs (Intel Xeon).", "r²SCAN+rVV10 single point (10 atoms, 3×3×3 k-mesh): 24 s on 4 vCPUs (Intel Xeon).", "r²SCAN+rVV10 relaxation, 2 runs (10 atoms): 11 s (120 k-points, 2 steps) and 28 s (3×3×3 k-mesh, 10 steps) on 16 vCPUs.", "r²SCAN+rVV10 single point with band energies, 2 runs (10 atoms, 3×3×3 k-mesh): 36 s (bands at 74 k-points) and 37 s (bands at 125 k-points) on 16 vCPUs (Intel Xeon).", "r²SCAN+rVV10+SOC single point with band energies, 2 runs (10 atoms, 3×3×3 k-mesh): 38 s (bands at 10 k-points) and 57 s (with a search for the band edges over many further k-points) on 16 vCPUs (Intel Xeon).", "Together these used 62 vCPU-minutes."]}}